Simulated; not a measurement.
{"step": "Ru(EtCp)2* → Ru(cyclo[C(CHCH3)CHCHCHCH])(EtCp)* + H*", "covered_by": "C2H5*, 7 in the cell, or 4.3 a nm²", "abbreviations": {"EtCp": "ethylcyclopentadienyl, C7H9"}, "face": "RuAl(100)", "about": "Part of a network of reactions for the thermal atomic layer deposition of RuAl on itself. The slab was cut from the crystal at rev-vdW-DF2's lattice (a = 2.993 Å), and is 8.8 Å thick, with its lowest 57% of atoms held and Al outermost. In rev-vdW-DF2 it had the lowest surface energy of 8 endings of 5 low-index faces that aren't polar, each in its smallest cell, at chemical potentials midway between those of the film's equilibria with its two neighbouring solids. In rev-vdW-DF2's tests of this slab with Cl, CO and an adatom, a finer k-mesh than the energies' moved an energy of adsorption by up to 0.02 eV (0.9%), a wider cell (where the site was the same) by 0.02 eV (0.9%), and more held layers by 0.02 eV (1.2%), where the percentages are of those energies' mean size.", "method": "Plane-wave PAW DFT in our DFT code. rev-vdW-DF2 made the structures and vibrations, from starts that learned potentials proposed, and r²SCAN+rVV10, optB88-vdW and RPBE are single points on those structures. optB88-vdW is close kin to rev-vdW-DF2, so their agreement shows little. RPBE has no dispersion, so it binds large fragments too weakly, to the slab and to each other. A star marks what is adsorbed. Energies are electronic, with no zero-point energy unless they say so. PET-MAD ran with D3 dispersion. The slab is Al72Ru54, with its lowest 72 atoms held, in a cell of 1.61 nm² by 30 Å, with a dipole correction. Its k-mesh is 2×2 shifted for structures and 3×3 for energies, which are extrapolated from a Gaussian smearing of 0.2 eV. Each energy had a search for lower electronic states. rev-vdW-DF2's also tested for a magnet, and the other methods have spin only where it found one. In a bond or a structure the slab's atoms are marked (s) and the layer's (l), and z is from the slab's highest atom under the layer alone. Atoms count as bonded within 1.22 times the sum of their covalent radii plus 0.1 Å, and hollows of different stacking aren't told apart. Wavenumbers are with the slab held still, so by the reduced mass the stretch of a bond to one of its atoms is too low, by up to about half where that atom is much the lighter. The layer is held still too, so the stretch of a heavy atom's bond to one of its light atoms can be several times too low. The layer's copies are spectators, and whatever the equation names is added to them. Every structure has that same count, which stay whole on the slab but are arranged anew, and its energy is taken against the layer alone, as its own search arranged it, which needn't be the lowest way. What is added can squeeze the spectators into the rest of a small cell, which can cost more than on a wide face at this coverage. Only a metal atom that is added, bare or in a complex, may bond to spectators, and not if one of its ligands is their like. Any other bond to one counts as another species, and so as another step. Whether such a layer would form, or last at a process's temperature, isn't tested here. Each reactant and product is at its lowest found, in a cell of its own with the whole layer. But Ru(EtCp)2* was sought by landing the free molecule, so a lower form may lie behind a barrier. A path may pass through such a form, and the values still count from the given one.", "the_layer_alone_in_rev-vdW-DF2": {"copies_by_their_bonds": {"C to 1 Al": 7}}, "search": "The learned potential PET-MAD began 18 scans and 40 guesses with the bonds half made, tried tops in 112 further arrangements of the spectators, and refined the lowest. DFT tried 3 of its lowest paths, and a lower one may exist. Moves between sites, of the spectators too, are taken to be faster than the step.", "known_errors": ["Against 15 barriers of small molecules on Ru, Rh, Ir and NiAl, derived from measurements (three are those of functionals that match molecular beams, one of them RPBE), the mean absolute error was 0.41 eV (46% of the mean size) in rev-vdW-DF2, 0.50 (55%) in r²SCAN+rVV10, 0.35 (39%) in optB88-vdW and 0.16 (18%) in RPBE. On average rev-vdW-DF2 put the 7 from the gas 0.56 eV (77%) too low, the 5 splittings on the surface 0.29 eV (31%) too low and the 3 recombinations 0.28 eV (22%) too high. In rev-vdW-DF2, 29 differences between them of over 0.2 eV (0.87 on average) were 58% off, and 86% had the right sign. So rev-vdW-DF2 missed our pass mark (0.2 eV and 25%, with differences under 50% off and 85% right in sign). RPBE met it. Trends between faces are barely tested. No measured case had a halogen, a precursor or a large ligand, or was on Mo or a silicide.", "In all 26 whole reactions that were checked against tabulated enthalpies (of metal halides, carbonyls and RuO₄), all four methods put the way from the gaseous precursor to the film too far uphill, by a mean 1.6 to 1.9 eV a molecule (47% to 57% of the mean size). Their spread doesn't show this error, and how it's shared among the steps is unknown.", "That check is of clean faces. Among spectators only two values were checked, water's binding among O on Ru and CO's barrier to burning among O on Rh (with 0.44 of a layer, against the measured 0.5), and the mean absolute error was 0.18 eV (20% of the mean size) in rev-vdW-DF2, 0.33 (37%) in r²SCAN+rVV10, 0.18 (21%) in optB88-vdW and 0.27 (30%) in RPBE. These are too few for a pass.", "A lower arrangement may exist. A fragment that is no step's reactant has seldom had such a start.", "Of 161 random states and tops on covered faces, a search twice as long from another seed found one lower by over 0.1 eV for 29 (18%), by 1.12 eV at most, and only a higher one for 25. It found one for 1 of the 2 that had none.", "In 14 random cases with no spin in the narrower cells, VASP's r²SCAN+rVV10 gave the saddles' heights over their two ends within 0.008 eV of this program's on average (1.0% of their mean size), and 0.04 eV at worst."], "outcome": "The top is a saddle that was converged on DFT's forces, with a negative curvature along its mode. DFT relaxations from its two sides gave the structures before and after it. Those could stop at 0.05 eV/Å, so either may be a shelf and no true minimum.", "top_above_the_reactants_eV": {"covered": {"rev-vdW-DF2": 1.66, "r²SCAN+rVV10": 1.71, "optB88-vdW": 1.77, "RPBE": 2.23, "range": "0.57 eV, 31% of their mean size (0.11 eV without RPBE)"}, "clean": {"rev-vdW-DF2": 1.18, "r²SCAN+rVV10": 1.23, "optB88-vdW": 1.27, "RPBE": 1.53}}, "top_above_the_free_molecule_eV": {"covered": {"rev-vdW-DF2": 1.06, "r²SCAN+rVV10": 0.98, "optB88-vdW": 0.89, "RPBE": 3.78, "range": "2.89 eV, 172% of their mean size (0.17 eV without RPBE)", "signs": "agree"}, "clean": {"rev-vdW-DF2": 0.44, "r²SCAN+rVV10": 0.44, "optB88-vdW": 0.39, "RPBE": 1.82}}, "rise_of_the_top_from_the_clean_face_eV": {"rev-vdW-DF2": 0.63, "r²SCAN+rVV10": 0.54, "optB88-vdW": 0.5, "RPBE": 1.95, "range": "1.45 eV, 160% of their mean size (0.13 eV without RPBE)", "signs": "agree"}, "rates": {"about": "By transition-state theory, at kT/h over the highest in free energy of the top and the two sides, with no tunnelling, diffusion or count of equivalent paths. Where two fragments meet, a constant is per site, and is to be multiplied by both coverages. The adsorbate's atoms vibrate harmonically on a rigid slab, with imaginary modes and those under 50 cm⁻¹ raised to that, which understates the entropy of what is loosely bound. They leave out the layer's own vibrations and the entropy of its arrangements. The products apart have no energy here, so no rise to them is counted.", "°C": [200, 300, 400], "forward": {"rev-vdW-DF2_zero_point_change_to_the_top_eV": -0.17, "rev-vdW-DF2_prefactor_over_the_top_at_300_°C_per_s": "1.4e+12", "log10_rate_constant_per_s": {"rev-vdW-DF2": [-3.8, -1.0, 1.0], "r²SCAN+rVV10": [-4.3, -1.4, 0.7], "optB88-vdW": [-4.9, -1.9, 0.3], "RPBE": [-9.8, -5.9, -3.2], "range": [6.0, 4.9, 4.2], "range_without_RPBE": [1.1, 0.9, 0.7]}}, "from_the_gas": {"about": "Of an ideal gas that is trapped at every collision, and then either leaves or takes this step, on 15 sites a nm². It assumes a free way to where the path begins, which may be a ready hole in the layer, so the real chance may be orders of magnitude lower.", "collisions_per_site_and_s_at_10_Pa": [4800.0, 4300.0, 4000.0], "log10_chance_per_collision_if_the_way_in_is_free": {"rev-vdW-DF2": [-16.2, -14.3, -12.9], "r²SCAN+rVV10": [-15.3, -13.5, -12.2], "optB88-vdW": [-14.3, -12.7, -11.5], "RPBE": [-45.1, -38.1, -33.2], "range": [30.8, 25.4, 21.7], "range_without_RPBE": [1.9, 1.6, 1.4]}}}, "in_rev-vdW-DF2": {"apart": {"Ru(EtCp)2*": "no bond to the slab"}, "along_the_path": {"before": {"eV_against_the_top_on_the_structures_mesh": -1.61, "parting_C22–H24_Å": 1.11, "bonded": "no bond to the slab"}, "top": {"eV_against_the_top_on_the_structures_mesh": 0.0, "parting_C22–H24_Å": 1.56, "bonded": "C to 1 Al; H to 1 Al"}, "after": {"eV_against_the_top_on_the_structures_mesh": -1.26, "parting_C22–H24_Å": 2.74, "bonded": "C to 1 Al; H to 1 Ru"}}, "at_the_top": {"bonds_to_the_slab_Å": {"C22–Al(s)": [2.44], "H24–Al(s)": [1.79]}, "own_bonds_Å": {"C2–C6": 1.53, "Ru1–C9": 2.21, "C6–C9": 1.5, "Ru1–C10": 2.19, "C9–C10": 1.44, "Ru1–C12": 2.18, "C10–C12": 1.44, "Ru1–C14": 2.18, "C12–C14": 1.43, "Ru1–C16": 2.19, "C9–C16": 1.44, "C14–C16": 1.43, "C18–C22": 1.51, "Ru1–C25": 2.23, "C22–C25": 1.46, "Ru1–C26": 2.19, "C25–C26": 1.45, "Ru1–C28": 2.16, "C26–C28": 1.44, "Ru1–C30": 2.19, "C28–C30": 1.44, "Ru1–C32": 2.2, "C25–C32": 1.44, "C30–C32": 1.45}, "bader_charge_e": -0.61, "bader_charges_e": {"Ru1": 0.62, "C2": 0.04, "C6": 0.07, "C9": -0.08, "C10": -0.11, "C12": -0.1, "C14": -0.1, "C16": -0.11, "C18": 0.02, "C22": -0.26, "C25": -0.09, "C26": -0.2, "C28": -0.15, "C30": -0.26, "C32": -0.23}, "work_function_eV": {"the_layer_alone": 4.21, "with_it": 3.7}, "wavenumbers_cm-1": "1314i 34 40 53 72 81 85 101 112 127 141 176 187 199 211 232 261 326 356 384 388 398 407 443 447 467 529 570 594 607 619 626 765 775 781 790 801 806 812 815 819 844 849 876 885 890 936 968 990 1000 1007 1023 1025 1031 1039 1042 1046 1059 1083 1176 1190 1215 1225 1248 1288 1302 1331 1339 1349 1354 1359 1364 1367 1381 1418 1422 1429 1441 1450 1453 1458 1458 2898 2908 2949 2954 2955 3012 3013 3026 3064 3084 3124 3125 3130 3138 3145 3161 3186", "to_the_nearest_spectators_Å": ["H21–H(l) 1.77", "H29–H(l) 1.90", "H27–H(l) 1.96"], "structure_Å": "Ru1 0.00 0.00 4.14; C2 -3.71 -0.31 5.38; H3 -3.52 -0.04 4.33; H4 -3.84 0.63 5.95; H5 -4.66 -0.85 5.42; C6 -2.57 -1.15 5.94; H7 -2.51 -2.11 5.39; H8 -2.79 -1.42 6.99; C9 -1.22 -0.50 5.91; C10 -0.93 0.91 5.90; H11 -1.67 1.71 5.84; C12 0.49 1.09 5.96; H13 1.01 2.04 5.96; C14 1.09 -0.21 6.01; H15 2.16 -0.41 6.06; C16 0.04 -1.18 5.98; H17 0.17 -2.26 6.01; C18 -0.10 -3.68 2.73; H19 -0.18 -3.58 3.83; H20 0.96 -3.78 2.48; H21 -0.59 -4.62 2.46; C22 -0.78 -2.53 2.04; H23 -1.85 -2.53 2.31; H24 -1.46 -2.66 0.64; C25 -0.26 -1.19 2.27; C26 1.11 -0.76 2.41; H27 1.98 -1.41 2.51; C28 1.14 0.68 2.43; H29 2.03 1.30 2.51; C30 -0.21 1.16 2.29; H31 -0.53 2.19 2.35; C32 -1.07 0.00 2.22; H33 -2.17 0.03 2.22; Al(s) 0.12 -2.67 -0.22; H(l) -0.48 -6.39 2.49; H(l) 3.58 2.39 2.36; H(l) 2.81 -3.05 3.17"}}, "notes": ["In RPBE the reactant lies above the free molecule at this structure, so barriers and rates from that state mean little there."], "run_times": ["a search for a fragment's layers with the learned potential PET-MAD (252 atoms): 12,454 s on 16 vCPUs (Intel Xeon).", "anneals by molecular dynamics, and relaxations with a learned potential, and not DFT (175 atoms): 81 s on one shared H100.", "relaxations with a learned potential, and not DFT (175 atoms): 2 s on one shared H100.", "rev-vdW-DF2 relaxation of a slab in our DFT code, 4 runs (175 atoms): 168 to 831 s each on 16 vCPUs (AMD EPYC, Intel Xeon).", "rev-vdW-DF2 single point on a slab in our DFT code, with a search for lower electronic states, 3 runs (175 atoms): 78 to 1,079 s each on 16 vCPUs (AMD EPYC, Intel Xeon).", "a search for a fragment's poses with the learned potential PET-MAD (159 atoms): 1,028 s on 16 vCPUs (AMD EPYC).", "a search for a step's saddles with the learned potential PET-MAD, 2 runs (159 to 208 atoms): 1,246 to 5,666 s each on 16 vCPUs (AMD EPYC).", "a search for a fragment's poses among spectators with the learned potential PET-MAD (208 atoms): 1,290 s on 16 vCPUs (AMD EPYC).", "rev-vdW-DF2 search for a saddle and its ends in our DFT code, with the learned potential PET-MAD choosing the steps (208 atoms): 5,507 s on 16 vCPUs (AMD EPYC).", "r²SCAN+rVV10 single point on a slab in our DFT code, with a search for lower electronic states (175 atoms): 404 s on 16 vCPUs (Intel Xeon).", "optB88-vdW single point on a slab in our DFT code, with a search for lower electronic states (175 atoms): 159 s on 16 vCPUs (AMD EPYC).", "RPBE single point on a slab in our DFT code, with a search for lower electronic states (175 atoms): 93 s on 16 vCPUs (AMD EPYC).", "rev-vdW-DF2 single point on a slab in our DFT code, with a search for lower electronic states (208 atoms): 267 s on 32 vCPUs (Intel Xeon).", "r²SCAN+rVV10 single point on a slab in our DFT code, with a search for lower electronic states (208 atoms): 394 s on 32 vCPUs (Intel Xeon).", "optB88-vdW single point on a slab in our DFT code, with a search for lower electronic states (208 atoms): 69 s on 32 vCPUs (AMD EPYC).", "RPBE single point on a slab in our DFT code, with a search for lower electronic states (208 atoms): 69 s on 32 vCPUs (AMD EPYC).", "a run of our DFT code that needed more memory, 6 runs (208 atoms): 278 to 645 s each on 16 vCPUs (AMD EPYC, Intel Xeon).", "rev-vdW-DF2 force constants of an adsorbate by finite differences in our DFT code, 6 runs (208 atoms): 1,005 to 1,630 s each on 32 vCPUs (AMD EPYC, Intel Xeon)."]}